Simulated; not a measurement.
{"formula": "Y2Ni3PdP4", "space_group": "P-4m2", "property": "relaxed structure and formation energy", "method": {"name": "r²SCAN", "program": "dft", "known_error": "On compounds other than oxides and halides in our tests, it missed measured formation enthalpies by 0.06 eV per atom and volumes by 1.6% on average. Its competing phases and elements may have used any of our builds. Put on one zero, their energies agreed within 0.13 meV per atom in nine of ten, but about one magnetic run in fifty ended in another state."}, "notes": ["A learned potential took the relaxation's first steps, and DFT finished it. No distortion of lower symmetry was looked for, except any that an order of spins or orbitals brings, so the crystal may be unstable against one.", "The hull is built from a list of measured and predicted phases of these elements, in the same method. Most of those were relaxed by a learned potential and then loosely by DFT, which in a few left the potential's cell as it was.", "In our tests the cohesive energies of 22 transition metals missed by 0.4 eV per atom on average, and a compound carries its elements' errors in proportion.", "The states at the Fermi level are averaged over about 0.1 eV.", "A label such as Ni1 counts that element's sites, in the structure's order.", "Our list of phases has no other structure of this formula, so none was compared."], "structure": {"cell": {"a": 4.036, "c": 9.108}, "sites": [["Y", "2g", 0, 0.5, 0.2593], ["Ni", "1a", 0, 0, 0], ["Ni", "2g", 0, 0.5, 0.6116], ["Pd", "1b", 0.5, 0.5, 0], ["P", "1c", 0.5, 0.5, 0.5], ["P", "1d", 0, 0, 0.5], ["P", "2g", 0, 0.5, 0.8583]], "relaxed_in": "r²SCAN", "before_relaxation": {"source": "a calculated one from the Alexandria database", "space_group": "P-4m2", "cell": {"a": 4.056, "c": 9.176}, "sites": [["Y", "2g", 0, 0.5, 0.2593], ["Ni", "1a", 0, 0, 0], ["Ni", "2g", 0, 0.5, 0.6126], ["Pd", "1b", 0.5, 0.5, 0], ["P", "1c", 0.5, 0.5, 0.5], ["P", "1d", 0, 0, 0.5], ["P", "2g", 0, 0.5, 0.8586]]}}, "values": {"formation_energy_eV_per_atom": -1.037, "energy_above_hull_meV_per_atom": 45, "cohesive_energy_eV_per_atom": 5.02, "band_gap_eV": 0.0, "states_at_fermi_level_per_eV_per_atom": 0.32, "unenhanced_sommerfeld_coefficient_mJ_per_K2_per_mol_of_atoms": 0.76, "density_g_per_cm3": 6.54, "volume_Å3_per_atom": 14.84, "magnetic_order": "none", "dimensions_of_bonding": 3, "is_polar": false, "nearest_neighbours_Å": {"Ni–P": 2.25, "Pd–P": 2.4, "Y–P": 2.98}, "neighbours": {"Y": "8 P (4 at 2.98 and 4 at 3.05 Å), 7 Ni (4 at 3.09, 2 at 3.11 and 1 at 3.21 Å) and 2 Pd at 3.11 Å [1 more P at 3.65 Å]", "Ni1": "4 P at 2.40 Å, 4 Pd at 2.85 Å and 4 Y at 3.11 Å [NiP₄ tetrahedron, angles 107 to 115°]", "Ni2": "5 P (1 at 2.25 and 4 at 2.26 Å) and 5 Y (4 at 3.09 and 1 at 3.21 Å) [distorted NiP₅ square pyramid]", "Pd": "4 P at 2.40 Å, 4 Ni at 2.85 Å and 4 Y at 3.11 Å [PdP₄ tetrahedron, angles 107 to 115°]", "P1 and P2": "4 Ni at 2.26 Å and 4 Y at 2.98 Å", "P3": "3 Ni (1 at 2.25 and 2 at 2.40 Å), 2 Pd at 2.40 Å and 4 Y at 3.05 Å"}, "shortest_distances_of_other_pairs_Å": {"Ni–Ni": 3.5}, "lowest_mixture_of_other_formulas": [{"formula": "YNi2P2", "space_group": "I4/mmm", "share_of_atoms": 0.75, "formation_energy_eV_per_atom": -1.088, "structure_is_from": "the Materials Project"}, {"formula": "YPd4P2", "space_group": "Pnma", "share_of_atoms": 0.15, "formation_energy_eV_per_atom": -0.917, "structure_is_by_analogy": true}, {"formula": "YP", "space_group": "Fm-3m", "share_of_atoms": 0.057, "formation_energy_eV_per_atom": -1.872, "structure_is_from": "the Materials Project"}, {"formula": "PdP2", "space_group": "C2/c", "share_of_atoms": 0.043, "formation_energy_eV_per_atom": -0.497, "structure_is_from": "the Materials Project"}], "energy_above_that_mixture_meV_per_atom": 45}, "notes_on_the_results": {"notes": ["Through its 8 P, Y shares faces with 4 Y and 5 Ni, edges with 4 Y, 2 Ni and 2 Pd, and corners with 4 Y, 8 Ni and 4 Pd. Through its 4 P, Ni1 shares edges with 4 Y and 4 Pd, and corners with 8 Y and 8 Ni (Ni–P–Ni 115 to 123°). Through its 5 P, Ni2 shares faces with 5 Y, edges with 4 Ni, and corners with 4 Y, 6 Ni (Ni–P–Ni 123 to 127°) and 2 Pd. Through its 4 P, Pd shares edges with 4 Y and 4 Ni, and corners with 8 Y, 4 Ni and 4 Pd (Pd–P–Pd 115°).", "The formation energy is relative to hcp Y (ferromagnetic in r²SCAN, unlike the real metal; the moments lower that metal by about 40 meV per Y atom), ferromagnetic fcc Ni, fcc Pd (ferromagnetic in r²SCAN, unlike the real metal; the moments lower that metal by about 10 meV per Pd atom) and black P (measured enthalpies usually start from red P or else from white P, which lies higher).", "No lower state came from starting with parallel or opposed spins."]}, "run_times": {"relaxation_and_ground_state": ["The learned potential PET-OMat, first guess at the structure, which DFT may not use (10 atoms): 9 s on 4 vCPUs (AMD EPYC).", "r²SCAN single point, 8 runs: from 11 s (10 atoms, 216 k-points, light settings) to 38 s (20 atoms, 108 k-points, spin-polarised, light settings) on 4 vCPUs (AMD EPYC), summing to 2.5 min.", "r²SCAN single point, 3 runs (20 atoms, 128 k-points, spin-polarised, light settings): 14 to 20 s each on 16 vCPUs (AMD EPYC), summing to 48 s.", "r²SCAN relaxation (10 atoms, 256 k-points, 6 steps): 26 s on 4 vCPUs (AMD EPYC).", "r²SCAN single point with band energies (10 atoms, 294 k-points, bands at 148 k-points): 14 s on 16 vCPUs (AMD EPYC).", "Together these used 29 vCPU-minutes."]}}